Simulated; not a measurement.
{"formula": "TlCa2AcSe4", "space_group": "P2/m", "property": "refractive index and optical absorption", "method": {"name": "r²SCAN+rVV10 by independent particles, moved to HSE06's gap, without excitons, local fields, phonons or spin–orbit coupling", "program": "dft", "known_error": "In our tests on 54 crystals with direct gaps over 1.2 eV, it missed the refractive index measured below the gap by 3% on average, while Abbe numbers were about a quarter too high, and absorption near the edge was often only half the measured."}, "notes": ["If p, d or f levels of Tl form a band edge, spin–orbit coupling mixes them, which can brighten a weak or forbidden transition, though not one that parity forbids, and can shrink the spread between polarisations.", "The onsets share the error of HSE06's gap. In our tests on 150 semiconductors to which it gave 1 to 4 eV, HSE06 missed the measured gap by 0.3 eV on average, and was up to about 1 eV too narrow in ionic ones.", "Coordinates of k are in the reciprocal axes of the conventional cell.", "The remaining notes are on the crystal's structure and ground state.", "Without spin–orbit coupling, a narrow gap in r²SCAN+rVV10 of a compound of Sb, Te, Hg or Tl can be too wide as well as too narrow."], "caution": "Some of these results are doubtful; see the notes after them.", "structure": {"cell": {"a": 7.484, "b": 4.36, "c": 7.571, "beta": 108.57}, "sites": [["Tl", "1a", 0, 0, 0], ["Ca", "1f", 0, 0.5, 0.5], ["Ca", "1g", 0.5, 0, 0.5], ["Ac", "1e", 0.5, 0.5, 0], ["Se", "2m", 0.253, 0, 0.7338], ["Se", "2n", 0.2692, 0.5, 0.2754]], "relaxed_in": "r²SCAN+rVV10", "starting_structure": "a calculated one from the Alexandria database"}, "values": {"refractive_index_at_long_wavelengths": 2.48, "electronic_permittivity": 6.17, "refractive_index_at_589_nm": 2.67, "refractive_index_at_589_nm_by_polarisation": {"along b": 2.64, "along a": 2.66, "perpendicular to the ab plane": 2.71}, "birefringence_at_long_wavelengths": 0.052, "birefringence_at_589_nm": 0.07, "abbe_number": null, "onset_of_direct_absorption_at_1_per_μm_eV": 2.95, "onset_above_band_gap_eV": 1.7, "onset_of_direct_absorption_at_10_per_μm_eV": 3.44, "direct_absorption_at_589_nm_per_μm": 0.24, "efficiency_of_an_ideal_solar_cell_0.5_μm_thick_by_direct_absorption_percent": 4.0}, "ground_state": {"method": "r²SCAN+rVV10", "program": "dft", "energy_above_hull_meV_per_atom": 73, "magnetic_order": "none"}, "notes_on_the_results": {"notes": ["Every transition is moved up by 0.37 eV, which makes the least direct gap 1.93 eV, as in HSE06. The band gap in HSE06 is 1.25 eV, and without phonons nothing is absorbed between the two.", "The transition across r²SCAN+rVV10's least direct gap, at a point near k = (0.56, 0, −0.41), is weak: its Kane energy 2|p|²/m is 0.02 eV, as a mean over polarisations. The first transition at that point whose mean Kane energy is 1 eV or more lies 1.64 eV higher.", "Direct absorption that is under 1 per μm, but can still matter in a thick piece, begins at the least direct gap of 1.93 eV.", "Some polarisation reaches 1 per μm at 2.65 eV, and at 3.05 eV all of them do, a spread of 0.40 eV. The first polarisation lies at 52° from c and the last along b, 90° apart.", "Up to 9 eV, the mean ε₂, smoothed by 0.1 eV, has peaks of 9.5 at 4.4 eV and 11 at 5.8 eV.", "Light of 589 nm lies above the direct gap, so the index there is the real part of a complex one, which we haven't tested and which can change fast with the wavelength. The mean index rises by 0.1583 from 656 to 486 nm, for an Abbe number of 10.5, which doesn't count, since the crystal absorbs at or near those wavelengths.", "Sunlight (AM1.5G) offers 37.6 mA/cm² above the band gap of 1.25 eV, of which a film 500 nm thick on a mirror, with no reflection at its front, absorbs 4.9 by direct transitions. With only the radiative loss of a perfect absorber with that gap, a film's efficiency would be 4.0%. With so indirect a gap a real film also absorbs with a phonon's help, as silicon does, and could be far more efficient."]}, "run_times": {"this_property": ["HSE06 single point with band energies (8 atoms, 72 k-points, bands at 7 k-points): 33 s on 32 vCPUs (Intel Xeon).", "r²SCAN+rVV10 single point with independent-particle optics, 2 runs (8 atoms, 128 k-points): 68 s (1 k-point for the optics, 38 empty bands) and 37 min (64 empty bands, k·p interpolation between the k-points) on 4 vCPUs (Intel Xeon).", "Together these used 2.8 vCPU-hours."]}}